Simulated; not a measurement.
{"formula": "Pd4PtZn3", "space_group": "Pmmm", "property": "plasma frequency and Fermi velocity", "method": {"name": "r²SCAN", "program": "The DFT code and BoltzTraP2 26.3.1", "known_error": "In our tests on 28 metals, its plasma frequencies missed the measured ones by 13% in the median and were mostly too high, most of all in the magnets Fe and FeSn, at 1.7 and 2.6 times the measured."}, "notes": ["BoltzTraP2 interpolated the bands from 738 irreducible k-points. The sums over the Fermi surface are at 300 K, without spin–orbit coupling. The plasma frequency is Drude's, unscreened. All electrons are taken to have one mean free path λ, which isn't calculated. Correlations that make electrons heavier are left out."], "structure": {"cell": {"a": 3.444, "b": 4.085, "c": 8.169}, "sites": [["Pd", "1a", 0, 0, 0], ["Pd", "1c", 0, 0, 0.5], ["Pd", "2r", 0, 0.5, 0.2631], ["Pt", "1f", 0.5, 0.5, 0], ["Zn", "1h", 0.5, 0.5, 0.5], ["Zn", "2s", 0.5, 0, 0.241]], "relaxed_in": "r²SCAN", "starting_structure": "a calculated one from the Alexandria database"}, "values": {"plasma_frequency_eV": 5.27, "rms_fermi_velocity_1e5_m_per_s": 7.21, "resistivity_times_mean_free_path_1e-16_ohm_m2": 13.3, "lowest_plasma_frequency_eV": 4.68, "highest_plasma_frequency_eV": 6.04, "resistivity_times_mean_free_path_along_best_axis_1e-16_ohm_m2": 10.6, "resistivity_times_mean_free_path_along_worst_axis_1e-16_ohm_m2": 16.2}, "ground_state": {"method": "r²SCAN", "program": "dft", "energy_above_hull_meV_per_atom": 53, "magnetic_order": "none"}, "notes_on_the_results": {"notes": ["The plasma frequency is 6.04 eV along a, 5.00 along b and 4.68 along c, with a root mean square of 5.27. On their own k-mesh, these sums have 0.29 states per eV and atom at the Fermi level.", "The resistivity times λ is 10.6 × 10⁻¹⁶ Ω m² along a, 14.5 along b and 16.2 along c, with a harmonic mean of 13.3."]}, "run_times": {"this_property": ["r²SCAN single point with band energies (8 atoms, 360 k-points, bands at 115 k-points): 20 s on 4 vCPUs (AMD EPYC).", "r²SCAN single point with band energies, 4 runs (8 atoms, 360 k-points): from 7 s (bands at 304 k-points) to 16 s (bands at 738 k-points) on 16 vCPUs (AMD EPYC), summing to 47 s.", "BoltzTraP2, band interpolation and Boltzmann transport, 3 runs (8 atoms, 7 bands): from 9 s (115 irreducible k-points) to 12 s (738 irreducible k-points) on 4 vCPUs (AMD EPYC), summing to 32 s.", "Together these used 16 vCPU-minutes."]}}